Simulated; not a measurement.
{"formula": "TlFeC3O4N", "space_group": "P2_13", "property": "electric field gradients and quadrupole couplings", "method": {"name": "r²SCAN", "program": "dft", "known_error": "In our tests on 74 crystals, 83 quadrupole couplings of various elements lay typically 10% from the measured ones, and within 25% four times in five, though small ones can be far off."}, "notes": ["The gradients are for atoms at rest. Vzz is the tensor's principal value of largest size. A coupling is the size of eQVzz/h, for the isotope's tabulated quadrupole moment Q (Stone, IAEA, INDC(NDS)-0833, 2021). A site's number counts its element's sites in the structure's order.", "Spin–orbit coupling is left out, which can move the gradients at and beside Tl. In our tests it moved some heavy elements' by next to nothing, and Bi's in Bi₂Se₃ by over half.", "We haven't compared a gradient at Tl with measurement, so the known error doesn't cover it.", "The remaining notes are on the crystal's structure and ground state.", "The gap in r²SCAN is typically 20 to 30% too narrow, by our tests.", "With spin–orbit coupling a gap in r²SCAN is usually too narrow, so it needn't be nearer the real one than the gap without."], "caution": "Some of these results are doubtful; see the notes after them.", "structure": {"cell": {"a": 8.855}, "sites": [["Tl", "4a", 0.0615, 0.0615, 0.0615], ["Fe", "4a", 0.557, 0.557, 0.557], ["C", "12b", 0.0613, 0.9115, 0.6396], ["O", "4a", 0.7412, 0.7412, 0.7412], ["O", "12b", 0.0688, 0.8895, 0.7681], ["N", "4a", 0.6642, 0.6642, 0.6642]], "relaxed_in": "r²SCAN", "starting_structure": "a measured one from the Crystallography Open Database"}, "values": {"sites": {"Tl": {"Vzz_1e21_V_per_m2": 6.85, "asymmetry": 0.0}, "Fe": {"Vzz_1e21_V_per_m2": 1.31, "asymmetry": 0.0}, "C": {"Vzz_1e21_V_per_m2": -6.38, "asymmetry": 0.06}, "O1": {"Vzz_1e21_V_per_m2": 10.6, "asymmetry": 0.0, "isotope": "17O", "quadrupole_coupling_size_MHz": 6.57, "highest_NQR_line_MHz": 1.97}, "O2": {"Vzz_1e21_V_per_m2": 0.73, "asymmetry": 0.94, "isotope": "17O", "quadrupole_coupling_size_MHz": 0.454, "highest_NQR_line_MHz": 0.121}, "N": {"Vzz_1e21_V_per_m2": -1.55, "asymmetry": 0.0, "Vzz_axis": "along ⟨111⟩ (towards a neighbouring O)", "isotope": "14N", "quadrupole_coupling_size_MHz": 0.767, "highest_NQR_line_MHz": 0.576}}}, "ground_state": {"method": "r²SCAN", "program": "dft", "energy_above_hull_meV_per_atom": 450, "magnetic_order": "none"}, "notes_on_the_results": {"notes": ["Among the atoms of N, Vzz lies along 4 different directions.", "By Löwdin's projections, N's p orbital along the axis of Vzz holds 1.11 electrons, and the two across it 1.22 each on average. These counts move charge from anions to cations, so they compare only between sites with like neighbours, and to about 0.03 electron. In our tests an imbalance of under 0.2 electron followed the gradient poorly.", "Where the asymmetry is near 1, Vzz's sign and axis say little.", "The remaining notes are on the crystal's structure and ground state.", "The ground state's band edges weren't searched for again with spin–orbit coupling, so its gap with that may be too wide."]}, "run_times": {"this_property": ["r²SCAN single point with electric field gradients (40 atoms, 54 k-points): 8 s on 16 vCPUs (AMD EPYC).", "r²SCAN single point (40 atoms, 54 k-points): 18 s on 16 vCPUs (Intel Xeon).", "Together these used 6.9 vCPU-minutes."]}}